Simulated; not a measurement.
{"formula": "SrRuZn3", "space_group": "C2/m", "property": "orbital make-up of the electronic states", "method": {"name": "r²SCAN, with Löwdin's projections of the states", "program": "our DFT code", "known_error": "In our tests on 61 crystals, our DFT code and VASP agreed within 0.05 eV on a centre and 1 point on a share nine times in ten, but another choice of orbitals often changes a share by 10 to 60% of itself, and typically moves a centre by 0.1 eV, or by 0.3 for an early metal's d and 0.7 for a metal's p."}, "notes": ["Our DFT code projects the states on free atoms' orbitals, made orthogonal by Löwdin's method, and our own script averages over energy, so counts and shares are approximate.", "A shell's centre is the mean energy of the middle 80% of its filled states, over all its element's atoms, and its marks are the means around their 10% and 90% points. Its count includes its share of the bonds, so a formally empty shell has one too.", "In our tests against measurement (in arXiv:1505.05245 and arXiv:2007.11150), r²SCAN put the d states of Zn and Cd 1.6 to 3.2 eV too high.", "Energies are from the Fermi level, and states are counted down to −12 eV, or −17 for Zn 3d. A shell may have gaps between its marks, so its centre is a mean and needn't be a level. Weight in a distant band can pull a mark far out, and the centre too.", "Densities of states are of both spins, and are converged to about 5%, except beside narrow peaks and in dips. Those at the Fermi level are averaged over about 0.1 eV, so beside a steep edge they take in its tail.", "The empty d shell of Sr is projected on for the shares, and not for the counts.", "The d shell of Sr is wide enough to take in part of the neighbours' states, so its weight at the Fermi level can be too high."], "caution": "Some of these results are doubtful; see the notes after them.", "values": {"filled_shells": {"Ru 4d": {"electrons_per_atom": 8.2, "centre_eV": -1.78, "lower_mark_eV": -4.2, "upper_mark_eV": -0.8}, "Zn 3d": {"electrons_per_atom": 10.0, "centre_eV": -7.21, "lower_mark_eV": -7.6, "upper_mark_eV": -6.9}}, "states_at_the_fermi_level_per_eV_per_atom": 0.22, "mean_states_per_eV_per_atom_in_ranges_from_the_fermi_level": {"−1.5 to 0 eV": 0.74, "−0.3 to 0 eV": 0.28, "0 to 0.3 eV": 0.37, "0 to 1.5 eV": 0.48}, "shares_at_the_fermi_level_percent": {"Ru 4d": 32, "Sr 4d": 21, "Zn 3d": 2, "the rest": 45}, "states_at_the_fermi_level_per_eV_per_atom_of_its_element": {"Sr 4d": 0.23, "Ru 4d": 0.35, "Zn 3d": 0.006}}, "structure": {"cell": {"a": 12.256, "b": 6.229, "c": 5.115, "beta": 93.2}, "sites": [["Sr", "4i", 0.1475, 0, 0.4981], ["Ru", "4i", 0.3935, 0, 0.1942], ["Zn", "4e", 0.25, 0.25, 0], ["Zn", "4g", 0, 0.1985, 0], ["Zn", "4i", 0.4008, 0, 0.6829]], "relaxed_in": "r²SCAN", "starting_structure": "a calculated one from the Alexandria database"}, "ground_state": {"method": "r²SCAN", "program": "our DFT code", "energy_above_hull_meV_per_atom": 43, "magnetic_order": "none"}, "notes_on_the_results": {"notes": ["Within 1.5 eV of the Fermi level the density of states, per eV and atom and averaged over about 0.1 eV, is highest (1.34) at the lower end of that range. Within 1.5 eV of the Fermi level it is lowest (0.22) at the Fermi level.", "The rest of the states lies in shells that aren't named, such as most elements' outer s, or in no orbital, as between the atoms. At the Fermi level it is so large that the named shells are a poor description. Most metals' empty p shells aren't projected on, so their neighbours' counts and shares take in part of that weight."]}, "run_times": {"this_property": ["Our DFT code, r²SCAN single point with density of states, 2 runs (10 atoms, 7×7×7 k-mesh, 1,872-point k-mesh for the density of states): 44 to 47 s each on 16 vCPUs (AMD EPYC).", "Of these, the runs added for the analysis of the shells (methods run: r²SCAN) used 13 vCPU-minutes.", "Of these, the runs added for the analysis of the Fermi level (methods run: r²SCAN) used 12 vCPU-minutes.", "A calculation may also rest on runs that weren't added for it."]}}